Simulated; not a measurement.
{"material": "amorphous SiO₂/largely crystalline HfO₂ with an oxide layer of 75% Lu and 25% Pm", "family": "dipole layers between amorphous silica and largely crystalline hafnia", "design": {"dopant": "Pm", "codopant": "Lu", "share": 75}, "added_cations_1e14_per_cm2": {"Lu": 5.44, "Pm": 1.81}, "method": "Learned potentials made this structure. NEP89 quenched the two films, and PET-MAD relaxed them, and then, with every mass set to 25 u, melted the middle of the stack at 5000 K, held it at 3200 K for 4.5 ps, cooled it to 1400 K in 9 ps and then to 100 K, and relaxed it. r²SCAN in our DFT code at 500 eV (PAW, Γ point, dipole correction) then relaxed it for up to 12 steps, towards 0.12 eV/Å. Atoms tagged 0 stayed where the potentials put them, and those tagged 2 moved as one body. The undoped stacks' and crystalline oxides' values were calculated beforehand in our DFT code, with the same PAW files. A threshold shift is the vacuum step of a blank, which is the same stack with a layer of HfO₂, less this stack's. The learned potential is poor for open 4f shells, so it melted La in place of Pm, and only the DFT relaxation tells the two apart. There Pm is trivalent, with its 4f electrons held in the core, so their levels are left out of the gap.", "check_against_measurements": "This method missed its check: for six elements, differences between mean shifts were 0.32 V off, where 0.25 was allowed and predicting no change gives 0.44. That supports a large change's direction, and not its size. The other quantities are unchecked. No measured shift was compared for Lu. No measured shift was compared for Pm.", "limits": "There is no silicon channel, gate metal or fixed charge, and the layer was put at the interface by hand. The potentials have no explicit long-range electrostatics. PET-MAD's energies favour large dipoles more than r²SCAN's do, so it probably exaggerates differences between layers. The slab's free faces can set its gap. The melt's height is fixed by an assumed volume for each oxide, which the added thickness mostly repeats.", "note": "This is one small glass. Its step scatters from glass to glass by 0.6 to 1.2 V, depending on the layer, so only the mean of many is a prediction. A state's shares are as our DFT code divides it among the atoms, and another division would give other shares.", "caution": "Some of these results are doubtful; see the notes after them.", "zero_of_the_shifts": "The blank only adds HfO₂ to HfO₂, which should shift nothing, yet its vacuum step lies 0.26 ± 0.05 V from that of the stack with no layer, for an unknown cause. So the zero of these shifts is unsure by about that much, and those from the blank were mostly more negative than the measured ones.", "threshold_shift_of_all_cells_V": {"mean": -0.288, "standard_error": 0.068, "cells": 128, "mean_from_the_stack_with_no_layer": -0.024}, "r2SCAN": {"vacuum_step_hafnia_less_silica_eV": -1.852, "slab_gap_eV": 3.962, "highest_filled_state_shares": {"O": 0.93, "Si": 0.0, "Hf": 0.03, "Lu": 0.02, "Pm": 0.01}, "lowest_empty_state_shares": {"O": 0.39, "Si": 0.0, "Hf": 0.6, "Lu": 0.01, "Pm": 0.0}, "threshold_shift_V": 0.486, "largest_force_left_eV_per_angstrom": 0.08, "dopants": {"Lu": {"effective_coordination_number": 5.55, "oxygen_bond_angstrom": 2.227, "share_of_its_oxygens_on_Si": 0.58, "share_of_its_oxygens_on_Hf": 0.5}, "Pm": {"effective_coordination_number": 4.69, "oxygen_bond_angstrom": 2.347, "share_of_its_oxygens_on_Si": 0.6, "share_of_its_oxygens_on_Hf": 0.5}}, "Si_O_Si_bridges": 39, "oxygens_on_one_Si": 18, "O_O_bonds": 0}, "structure_from_the_learned_potentials": {"cell_angstrom": [10.5, 10.5, 29.0], "elements": "O O O O O Si Si O Si Si Si Si O O O O O O Si O O O Si O Si Si O Si Si O O O O O O Si O O O O Si O O O O Si Si Si O O O Si Si Si O O O O O O O Si O O O Si O O Si Si O O Hf O O O Hf Hf O O O O Hf O O Hf O O Hf O Hf O O O Hf O O O O O Hf Hf O O O O O O O Hf O O O O O O O Hf Hf Hf Hf O O O O O Hf O O Hf Hf O O Hf Hf O O Hf Hf O Hf Hf O O O Lu O O O O O O Lu O Lu O O Pm Lu O Pm Lu O Lu", "tags": "00011101110100101100001110110011101000110001010010101100001001111000111112211211212111211122221112222112222221121112112221112222221211211211122111111111111111111111", "positions_angstrom": [[0.65, 7.372, 8.556], [7.923, 1.244, 8.784], [8.606, 9.774, 5.771], [1.406, 8.562, 13.778], [3.511, 0.825, 13.736], [10.262, 4.913, 13.656], [7.054, 9.508, 6.214], [6.532, 8.411, 10.409], [8.002, 2.864, 9.169], [7.557, 7.19, 9.909], [3.577, 5.791, 7.146], [3.956, 0.677, 12.198], [9.646, 9.429, 8.079], [1.666, 3.479, 5.219], [9.043, 7.836, 10.077], [0.365, 2.667, 7.317], [4.936, 9.84, 12.092], [9.276, 10.303, 14.085], [6.63, 6.561, 6.949], [2.725, 1.775, 6.841], [2.504, 6.864, 6.547], [7.392, 6.573, 8.394], [3.271, 8.381, 16.938], [1.445, 3.981, 10.298], [7.784, 10.047, 13.399], [6.426, 0.661, 8.522], [5.665, 0.332, 9.877], [0.162, 3.211, 10.935], [10.016, 9.482, 6.511], [9.395, 3.806, 5.446], [0.487, 1.608, 11.038], [1.287, 5.385, 14.097], [2.711, 0.35, 11.191], [0.58, 0.2, 6.328], [6.589, 3.14, 9.97], [1.262, 1.297, 7.33], [8.175, 3.65, 7.76], [7.003, 2.709, 5.52], [9.275, 3.276, 10.086], [2.58, 6.179, 11.237], [0.353, 3.848, 6.171], [1.536, 0.612, 8.759], [5.041, 6.431, 7.238], [4.819, 1.989, 11.748], [3.737, 4.37, 6.4], [5.338, 3.995, 16.895], [5.783, 1.675, 5.829], [3.136, 2.977, 5.835], [10.298, 3.782, 12.443], [4.432, 2.27, 5.102], [3.482, 9.19, 19.92], [7.929, 3.869, 6.173], [2.771, 5.004, 10.163], [1.329, 0.39, 10.353], [6.676, 9.743, 7.787], [6.801, 7.912, 6.044], [5.627, 1.62, 7.464], [6.175, 0.134, 5.388], [6.32, 5.269, 17.196], [0.434, 5.36, 6.787], [0.163, 8.031, 6.094], [10.257, 8.525, 9.288], [0.56, 9.444, 10.386], [9.476, 4.204, 14.935], [4.012, 4.712, 16.228], [0.928, 6.899, 7.0], [2.892, 5.455, 8.578], [7.207, 5.324, 6.062], [6.181, 9.842, 11.048], [5.432, 3.39, 11.125], [7.306, 6.035, 10.949], [2.998, 1.833, 16.36], [8.33, 5.615, 16.333], [1.462, 0.083, 21.885], [10.206, 8.188, 23.895], [4.576, 0.849, 18.11], [3.067, 2.303, 18.369], [3.209, 1.499, 22.368], [1.963, 8.912, 17.788], [9.693, 1.418, 19.988], [6.71, 0.13, 23.84], [1.318, 1.201, 18.494], [10.207, 6.748, 22.371], [1.175, 6.403, 18.133], [8.826, 4.3, 17.893], [8.394, 10.405, 19.854], [4.958, 7.862, 22.081], [3.24, 1.242, 20.249], [10.397, 8.051, 17.891], [6.998, 0.547, 14.479], [4.958, 9.336, 23.47], [8.469, 5.334, 21.886], [3.208, 0.13, 23.841], [8.455, 7.86, 22.084], [8.508, 10.492, 16.17], [3.626, 9.566, 15.887], [6.577, 10.033, 16.799], [6.704, 8.188, 23.898], [4.958, 2.614, 22.078], [6.71, 5.379, 23.84], [4.959, 4.085, 23.468], [1.784, 10.128, 19.744], [8.6, 9.478, 18.007], [10.211, 5.379, 23.845], [3.209, 5.381, 23.843], [3.209, 8.19, 23.896], [8.47, 0.082, 21.886], [1.461, 5.333, 21.886], [10.211, 0.128, 23.843], [10.206, 2.646, 18.414], [10.237, 9.29, 16.19], [8.459, 2.611, 22.083], [3.266, 6.392, 20.182], [1.384, 3.762, 17.861], [7.685, 8.437, 13.443], [1.458, 7.861, 22.084], [10.466, 9.23, 19.625], [1.424, 5.203, 19.74], [3.207, 6.75, 22.37], [6.706, 6.75, 22.371], [1.459, 9.335, 23.47], [6.619, 9.105, 19.689], [6.796, 1.132, 20.236], [10.213, 6.545, 20.28], [4.963, 0.087, 21.885], [10.21, 2.938, 23.892], [8.459, 9.334, 23.47], [6.707, 2.94, 23.894], [1.461, 2.611, 22.081], [1.461, 4.084, 23.47], [8.648, 5.425, 19.679], [3.211, 2.939, 23.895], [4.93, 3.549, 18.407], [5.017, 10.438, 19.811], [6.708, 1.501, 22.37], [4.753, 7.886, 17.54], [7.252, 7.425, 16.031], [8.462, 4.085, 23.47], [4.707, 5.103, 19.872], [6.648, 5.904, 20.1], [6.815, 8.297, 17.804], [10.21, 1.498, 22.368], [4.96, 5.335, 21.884], [8.519, 6.928, 18.239], [7.436, 0.035, 11.88], [5.163, 6.51, 15.644], [4.165, 4.183, 10.5], [9.197, 1.632, 16.899], [10.093, 6.67, 16.079], [5.968, 2.808, 15.975], [6.169, 4.067, 12.413], [4.78, 6.794, 13.599], [4.919, 0.812, 15.955], [9.363, 6.203, 13.259], [6.846, 6.419, 12.912], [10.235, 4.022, 19.953], [7.016, 5.203, 14.734], [1.732, 0.136, 15.077], [9.927, 8.043, 14.292], [3.015, 3.898, 19.87], [7.401, 3.06, 14.03], [1.692, 5.343, 16.308], [2.91, 7.103, 15.964], [2.676, 6.923, 13.172]]}, "structure_after_r2SCAN": {"cell_angstrom": [10.5, 10.5, 29.0], "elements": "O O O O O Si Si O Si Si Si Si O O O O O O Si O O O Si O Si Si O Si Si O O O O O O Si O O O O Si O O O O Si Si Si O O O Si Si Si O O O O O O O Si O O O Si O O Si Si O O Hf O O O Hf Hf O O O O Hf O O Hf O O Hf O Hf O O O Hf O O O O O Hf Hf O O O O O O O Hf O O O O O O O Hf Hf Hf Hf O O O O O Hf O O Hf Hf O O Hf Hf O O Hf Hf O Hf Hf O O O Lu O O O O O O Lu O Lu O O Pm Lu O Pm Lu O Lu", "tags": "00011101110100101100001110110011101000110001010010101100001001111000111112211211212111211122221112222112222221121112112221112222221211211211122111111111111111111111", "positions_angstrom": [[0.65, 7.372, 8.556], [7.923, 1.244, 8.784], [8.606, 9.774, 5.771], [1.307, 8.257, 13.632], [3.452, 0.53, 13.692], [10.116, 4.569, 13.577], [7.054, 9.508, 6.214], [6.442, 8.293, 10.298], [7.971, 2.848, 9.143], [7.541, 7.128, 9.906], [3.577, 5.791, 7.146], [3.94, 0.512, 12.162], [9.646, 9.429, 8.079], [1.666, 3.479, 5.219], [9.012, 7.812, 10.083], [0.365, 2.667, 7.317], [4.936, 9.704, 12.023], [9.314, 10.035, 13.917], [6.63, 6.561, 6.949], [2.725, 1.775, 6.841], [2.504, 6.864, 6.547], [7.392, 6.573, 8.394], [3.096, 7.9, 16.682], [1.415, 3.832, 10.17], [7.832, 9.799, 13.219], [6.426, 0.661, 8.522], [5.639, 0.288, 9.852], [0.143, 3.073, 10.83], [10.016, 9.482, 6.511], [9.395, 3.806, 5.446], [0.43, 1.48, 10.978], [1.124, 5.063, 14.024], [2.711, 0.269, 11.132], [0.58, 0.2, 6.328], [6.522, 3.047, 9.899], [1.262, 1.297, 7.33], [8.175, 3.65, 7.76], [7.003, 2.709, 5.52], [9.243, 3.236, 10.044], [2.515, 5.975, 11.225], [0.353, 3.848, 6.171], [1.536, 0.612, 8.759], [5.041, 6.431, 7.238], [4.819, 1.853, 11.804], [3.737, 4.37, 6.4], [5.18, 3.47, 16.751], [5.783, 1.675, 5.829], [3.136, 2.977, 5.835], [10.291, 3.531, 12.349], [4.432, 2.27, 5.102], [3.279, 8.555, 19.725], [7.929, 3.869, 6.173], [2.73, 4.859, 10.104], [1.32, 0.303, 10.319], [6.676, 9.743, 7.787], [6.801, 7.912, 6.044], [5.627, 1.62, 7.464], [6.175, 0.134, 5.388], [6.134, 4.748, 17.126], [0.434, 5.36, 6.787], [0.163, 8.031, 6.094], [10.223, 8.492, 9.278], [0.561, 9.37, 10.37], [9.306, 3.754, 14.772], [3.839, 4.201, 16.12], [0.928, 6.899, 7.0], [2.892, 5.455, 8.578], [7.207, 5.324, 6.062], [6.147, 9.716, 10.95], [5.38, 3.24, 11.068], [7.308, 5.939, 10.905], [2.809, 1.332, 16.19], [8.195, 5.123, 16.194], [1.276, -0.615, 21.67], [10.02, 7.49, 23.68], [4.382, 0.228, 17.889], [2.905, 1.706, 18.188], [3.023, 0.802, 22.154], [1.795, 8.357, 17.573], [9.533, 0.776, 19.814], [6.524, -0.568, 23.625], [1.141, 0.624, 18.304], [10.021, 6.05, 22.157], [1.016, 5.848, 17.933], [8.676, 3.771, 17.708], [8.217, 9.784, 19.643], [4.772, 7.165, 21.866], [3.062, 0.6, 20.042], [10.243, 7.518, 17.641], [6.997, 0.251, 14.299], [4.772, 8.638, 23.255], [8.283, 4.636, 21.671], [3.022, -0.567, 23.626], [8.269, 7.162, 21.869], [8.386, 10.061, 15.975], [3.394, 9.104, 15.645], [6.439, 9.542, 16.506], [6.518, 7.491, 23.683], [4.772, 1.916, 21.863], [6.524, 4.681, 23.626], [4.773, 3.388, 23.254], [1.592, 9.51, 19.53], [8.44, 8.944, 17.754], [10.025, 4.682, 23.63], [3.023, 4.683, 23.628], [3.023, 7.492, 23.681], [8.284, -0.615, 21.671], [1.275, 4.635, 21.671], [10.025, -0.57, 23.628], [10.06, 2.063, 18.272], [10.142, 8.881, 16.0], [8.273, 1.914, 21.868], [3.094, 5.761, 19.974], [1.213, 3.202, 17.691], [7.698, 8.194, 13.321], [1.272, 7.163, 21.87], [10.275, 8.613, 19.416], [1.245, 4.598, 19.516], [3.021, 6.053, 22.155], [6.52, 6.052, 22.157], [1.273, 8.638, 23.256], [6.44, 8.506, 19.437], [6.61, 0.496, 20.031], [10.042, 5.912, 20.079], [4.777, -0.611, 21.67], [10.024, 2.241, 23.678], [8.273, 8.637, 23.256], [6.521, 2.242, 23.679], [1.275, 1.913, 21.866], [1.275, 3.387, 23.255], [8.461, 4.852, 19.468], [3.025, 2.241, 23.68], [4.785, 2.914, 18.222], [4.813, 9.792, 19.588], [6.522, 0.804, 22.155], [4.586, 7.447, 17.28], [7.079, 6.903, 15.8], [8.276, 3.387, 23.255], [4.553, 4.505, 19.649], [6.471, 5.325, 19.955], [6.668, 7.813, 17.529], [10.024, 0.8, 22.154], [4.774, 4.638, 21.669], [8.337, 6.394, 18.049], [7.478, -0.175, 11.724], [5.024, 5.99, 15.51], [4.095, 3.992, 10.444], [9.004, 1.169, 16.763], [9.91, 6.249, 15.906], [5.784, 2.331, 15.762], [6.164, 3.91, 12.318], [4.74, 6.471, 13.511], [4.758, 0.316, 15.714], [9.173, 5.835, 13.208], [6.84, 6.101, 12.888], [10.053, 3.413, 19.78], [6.828, 4.717, 14.679], [1.583, -0.258, 14.891], [9.852, 7.691, 14.13], [2.852, 3.292, 19.658], [7.184, 2.686, 13.91], [1.616, 4.8, 16.161], [2.766, 6.606, 15.714], [2.617, 6.631, 13.178]]}, "notes_on_the_results": {"known_limit": "Where our DFT code holds a lanthanide's 4f shell in the core, it uses pslibrary's PAW files with an added f projector. That projector was set by agreement with VASP, so a repeat in VASP isn't wholly independent. "}, "run_times": ["melt and quench of 2 cells with the learned potential PET-MAD, 64 runs (164 atoms): 2,552 to 5,030 s each on 4 vCPUs (AMD EPYC, Intel Xeon).", "r²SCAN relaxation in our DFT code, 128 runs (164 atoms): 147 to 1,136 s each on 16 vCPUs (AMD EPYC, Intel Xeon).", "HSE06 single point in our DFT code, 4 runs (164 atoms): 464 to 1,301 s each on 16 vCPUs (AMD EPYC, Intel Xeon)."]}